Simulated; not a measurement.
{"formula": "LiEu4(CN2)3I3", "space_group": "P6_3/mmc", "property": "magnetic ground state among collinear orders", "method": {"name": "r²SCAN", "program": "dft", "known_error": "On compounds whose moments are Eu's in our tests, it told rightly whether a magnet has a net moment or is an antiferromagnet in 40 of 65, gave a net moment to 25 of the 51 antiferromagnets, and gave moments to all 6 that have no magnetic order. Its competing phases and elements may have used any of our builds. Put on one zero, their energies agreed within 0.13 meV per atom in nine of ten, but about one magnetic run in fifty ended in another state."}, "notes": ["The moments are spins alone, and a site's is that within a sphere whose radius is about 0.4 of its atom's shortest bond.", "A label such as Eu1 counts that element's sites, in the structure's order.", "The values with spin–orbit coupling rest on a further run, with no atom moved and the spins started along c. All the others leave it out.", "r²SCAN can make the volume of a compound of divalent Eu 5% too small.", "r²SCAN puts europium's filled 4f states too high, so the real gap may be much wider than r²SCAN's.", "The ground state's band edges weren't searched for again with spin–orbit coupling, so its gap with that may be too wide. The ground state's two gaps alone don't show whether spin–orbit coupling has inverted the bands.", "With spin–orbit coupling a gap in r²SCAN is usually too narrow, unless the bands are inverted, so it needn't be nearer the real one than the gap without."], "caution": "Some of these results are doubtful; see the notes after them.", "structure": {"cell": {"a": 10.698, "c": 6.769}, "sites": [["Li", "2a", 0, 0, 0], ["Eu", "2c", "1/3", "2/3", 0.25], ["Eu", "6h", 0.7868, 0.5736, 0.25], ["C", "6g", 0.5, 0, 0], ["N", "12k", 0.4342, 0.8684, 0.5241], ["I", "6h", 0.1309, 0.2618, 0.25]], "relaxed_in": "r²SCAN", "starting_structure": "a measured one from the Crystallography Open Database"}, "values": {"magnetic_order": "ferromagnetic", "kind_of_order_is_decided_in_this_method": true, "net_moment_μB_per_formula_unit": 28.0, "magnetisation_T": 0.97, "site_moments_μB": {"Eu1": 6.76, "Eu2": 6.77}, "with_spin_orbit": {"sizes_of_spin_moments_μB": {"Eu": 6.74}, "net_spin_moment_μB_per_formula_unit": 27.92}, "without_it_on_the_same_k_points": {"sizes_of_spin_moments_μB": {"Eu": 6.77}, "net_spin_moment_μB_per_formula_unit": 28.0}, "list_of_orders": [{"order": "parallel spins", "energy_meV_per_magnetic_atom": 0}, {"order": "spins opposed in none of the Eu2–Eu2 pairs at 3.86 Å, half of the Eu1–Eu2 pairs at 4.05 Å, half of the Eu2–Eu2 pairs at 5.20 Å, all at 6.77 Å and none at 6.84 Å", "energy_meV_per_magnetic_atom": 3.1}, {"order": "spins opposed in none of the Eu2–Eu2 pairs at 3.86 Å, half of the Eu1–Eu2 pairs at 4.05 Å, none of the Eu2–Eu2 pairs at 5.20 Å, none at 6.77 Å and none at 6.84 Å", "energy_meV_per_magnetic_atom": 3.2}]}, "ground_state": {"method": "r²SCAN", "program": "dft", "energy_above_hull_meV_per_atom": 0}, "notes_on_the_results": {"notes": ["By their coarse meshes of k-points, the list's energies can be several meV off.", "The pairs that I bridges at over 140° are Eu–I–Eu at 6.84 Å (165°).", "This is the lowest state found from 30 collinear starts. The list's distances and energies, per Eu, are from rougher runs with fewer k-points, on the structure relaxed from parallel spins. With the full k-points, and relaxed only where that promised a gain, the best other state lies 3.1 meV per Eu higher. The list leaves out further states, from +3.3 up."]}}